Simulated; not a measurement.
{"formula": "Yb2Co12P7", "space_group": "P-6", "property": "Bader charges", "method": {"name": "r²SCAN, with Bader's analysis of the density", "program": "our DFT code", "known_error": "In our tests on over 100 crystals, our DFT code's and VASP's mean charges of an element differed by 0.01 e in the median, and by about 0.3 e at most, in perchlorates, where our DFT code's match a calculation with all the electrons."}, "notes": ["Sites are numbered by element in the order of the structure's list, and are given only where an element's atoms differ by 0.05 e or more.", "A Bader charge is not an oxidation state: in a salt it's usually smaller, and in an alloy it also counts how the atoms share the space.", "Our own script averages the atoms' charges, and gives any maximum of the density on a bond between two like atoms of a non-metal or metalloid to those atoms.", "Electrons between the atoms, as in an electride, count as an atom's unless the density has a maximum there.", "The values leave out spin–orbit coupling.", "The remaining notes are on the crystal's structure and ground state.", "r²SCAN binds trivalent Yb too weakly, by about 0.6 eV for each Yb atom beyond its usual error, and divalent YbCl₂ by 0.4, in our tests against measurement. It also puts Yb's filled 4f levels too high, which narrows the gap of a compound of divalent Yb or closes it.", "r²SCAN can give a metal moments that are too large, or that the real one lacks, and can choose the wrong order."], "caution": "The crystal's structure or ground state is in some doubt; see the notes after the results.", "structure": {"cell": {"a": 8.9, "c": 3.588}, "sites": [["Yb", "1a", 0, 0, 0], ["Yb", "1d", "1/3", "2/3", 0.5], ["Co", "3j", 0.0934, 0.3909, 0], ["Co", "3j", 0.3931, 0.2167, 0], ["Co", "3k", 0.0513, 0.7649, 0.5], ["Co", "3k", 0.5459, 0.1225, 0.5], ["P", "1e", "2/3", "1/3", 0], ["P", "3j", 0.0808, 0.6339, 0], ["P", "3k", 0.2612, 0.0432, 0.5]], "relaxed_in": "r²SCAN", "starting_structure": "a measured one from the Crystallography Open Database"}, "values": {"mean_charges_e": {"Yb": 1.46, "Co": 0.14, "P": -0.66}, "charges_of_unlike_sites_e": {"Co1": 0.09, "Co2": 0.05, "Co3": 0.03, "Co4": 0.41, "P1": -0.46, "P2": -0.68, "P3": -0.72}, "mean_basin_volumes_Å3": {"Yb": 13.0, "Co": 10.3, "P": 13.8}}, "ground_state": {"method": "r²SCAN", "program": "our DFT code", "energy_above_hull_meV_per_atom": 0, "magnetic_order": "ferromagnetic"}, "notes_on_the_results": {"notes": ["The remaining notes are on the crystal's structure and ground state.", "Spin–orbit coupling takes the ground state's density of states at the Fermi level from 0.46 to 0.76 per eV per atom. So large a change may come from a sharp peak, and is then unreliable."]}, "run_times": {"this_property": ["Our DFT code, r²SCAN single point with Bader charges (21 atoms, 504 k-points, spin-polarised): 5.5 min on 16 vCPUs (AMD EPYC)."]}}